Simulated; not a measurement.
{"property": "adsorption energy", "adsorbate": "pyridine", "adsorbate_name": "pyridine", "adsorbate_formula": "C5H5N", "surface": "bare Au(111)", "series": ["Adsorption of pyridine on the close-packed faces of bare metals, changing the metal"], "definition": "The energy of the slab with one adsorbate, less those of the relaxed clean slab and the free adsorbate, so that a negative one means binding. It has no zero-point, thermal or spin–orbit term.", "method": "Plane-wave PAW DFT, with a dipole correction and Gaussian smearing of 0.2 eV, extrapolated to none. r²SCAN+rVV10 relaxed the slabs at a cutoff of 570 eV with a shifted 2×2 mesh, and their energies are single points with a shifted 4×4 mesh. rev-vdW-DF2 and vdW-DF2 each relaxed the lowest structure and its references again, with no search of its own (so a looser form may be lower in it) and with the slab scaled to its own lattice, at 510 eV (570 for vdW-DF2). The free adsorbate is in a box, at Γ with 0.01 eV of smearing, relaxed from a conformer that the learned potential OrbMol chose. The DFT code's cutoffs are the middle of a smooth edge, and its single points have its search for lower electronic states. The slab's runs have no spin.", "slab": "The slab was cut from the bulk crystal, with 4 atomic layers. The lowest 2 are held at the bulk's places. Its cell has 64 Au, and one adsorbate on one side, which is 0.86 per nm².", "search": "The learned potential PET-MAD with D3 and another learned potential proposed poses from 240 starts and 54 further moves. DFT took a few steps in 10 trials, and went on to relax 4. The search was for the whole molecule, and didn't look for its reactions, whose products may lie much lower. Starts were put in contact, so a barrier may lie between the gas and a structure here.", "known_errors": "Against 16 measured energies of NH₃ and small organic molecules on Cu, Ag, Au and Pt, r²SCAN+rVV10 failed our check. It missed them by 0.22 eV on average (31% of their mean), always binding too strongly, and changes between like cases by 0.22 eV (42%). The other methods' errors in the energies were 11% in rev-vdW-DF2, 34% in vdW-DF2 and 55% in RPBE (4 cases). Against the RPA on its own structures, on Cu, Ru, Mo and TiN, r²SCAN+rVV10 bound molecules more strongly by 0.42 eV on average (44%, in 38 cases), and atoms and radicals by 0.45 eV (12%, in 17). rev-vdW-DF2 did so by 21% and 13%. In 70 random cases, two searches that were at least as thorough as this one differed by over 0.05 eV in five (by up to 1.2 eV, or about 50%), and in a sixth only one of them found a minimum with the molecule whole. So a lower structure is missed in a few per cent or more. In 25 cases, 1.3 to 2 times the area moved the energy by 0.02 eV on average (1%), and 0.19 at most. On ten metallic faces two more held layers moved CO's and O's energies by 0.06 eV on average (2%), and by 0.13 at most.", "notes": ["The slab lacks the real face's herringbone reconstruction."], "adsorption_energy_eV": {"r²SCAN+rVV10": -0.87, "rev-vdW-DF2": -0.74, "vdW-DF2": -0.6}, "agreement": "The 3 functionals agree on the sign. They span 0.27 eV, or 31% of r²SCAN+rVV10's value.", "log10_of_the_desorption_rate_per_s": {"about": "Only an estimate, which takes the binding energy for the barrier. Its prefactor of 1e16 per second is assumed, and could be off by two or three powers of ten. Each 0.1 eV of error in the energy is about another, and r²SCAN+rVV10 mostly binds too strongly, so the true rate is probably higher, and may lie outside the range. A reaction may come first.", "150 °C": {"r²SCAN+rVV10": 6, "range_over_the_functionals": [6, 9]}, "300 °C": {"r²SCAN+rVV10": 8, "range_over_the_functionals": [8, 11]}}, "in_r²SCAN+rVV10": {"geometry": {"about": "A bond here is a distance within 0.4 Å of the sum of two covalent radii, or 0.3 Å with H.", "binding": "Its N is bonded to 1 Au of the surface.", "bonds_to_the_surface": {"adsorbate N (which had bonds to 2 C) to surface Au": {"ang": [2.32], "bond_index_ICOBI": [0.19]}}, "height_of_its_lowest_N_over_the_outermost_Au_ang": 2.38, "angles_free_and_adsorbed_deg": {"at its bonded N": [[117.1], [119.0]]}, "largest_move_in_the_slab_but_for_H_ang": {"Au": 0.05}, "shortest_distance_to_its_periodic_images_ang": 8.07}, "parts_of_the_energy_eV": {"straining_the_slab": 0.03, "straining_the_adsorbate": 0.02, "joining_the_two_in_those_shapes": -0.92}, "rVV10's_term_within_the_whole_eV": -0.37, "bader_charges_e": {"net_on_the_adsorbate's_atoms": 0.14, "at_its_closest_bonds_before_and_after": {"adsorbate N (which had bonds to 2 C)": [-1.24, -1.26], "surface Au": [-0.03, 0.11]}}, "dipole_of_the_free_adsorbate_debye": 2.27, "work_function_clean_and_covered_eV": [5.26, 3.88], "d_band_centre_of_the_clean_site_from_the_fermi_level_eV": {"Au": -3.66}, "structure": {"about": "In Å, from the slab's nearest atom, with z along the outward normal.", "cell_ang": [[11.597, 0.0, 0.0], [-5.799, 10.044, 0.0], [0.0, 0.0, 28.0]], "adsorbate": ["C 0.00 -0.02 5.09", "C 1.02 -0.65 4.38", "C 0.98 -0.62 3.00", "N 0.00 -0.01 2.32", "C -0.98 0.60 3.00", "C -1.01 0.61 4.39", "H 0.00 -0.03 6.17", "H 1.83 -1.15 4.89", "H 1.75 -1.09 2.40", "H -1.75 1.08 2.41", "H -1.83 1.11 4.89"], "nearest_atoms_of_the_slab": ["Au 0.00 0.00 0.00", "Au 1.48 -2.55 -0.08", "Au -1.46 2.55 -0.08", "Au 2.94 0.00 -0.08", "Au -2.94 -0.01 -0.08", "Au -1.46 -2.54 -0.07", "Au 1.46 2.54 -0.07", "Au 4.36 -2.52 -0.04", "Au -4.35 2.51 -0.05", "Au 2.90 -5.03 -0.04"]}}, "as_the_other_functionals_relaxed_it": {"rev-vdW-DF2": {"lattice_longer_by_percent": 0.8, "bond_from_its_N_to_Au_ang": 2.34}, "vdW-DF2": {"lattice_longer_by_percent": 6.2, "binding": "Its N is near enough to the surface's Au for a long or partial bond.", "distance_from_its_N_to_Au_ang": 2.48}}, "orbital_levels_from_the_vacuum_eV": {"about": "An empty level within 1.2 eV of the vacuum is left out.", "r²SCAN+rVV10": {"free_adsorbate": {"highest_filled": -6.22, "lowest_empty": -1.66}}}, "runs_below": "They are those on the slab with its adsorbate, and any that ran out of memory. The references' had like inputs, and are left out with their warnings. The first steps were stopped after six on purpose, which the DFT code can call a failure.", "run_times": ["relaxations with a learned potential, and not DFT (75 atoms): 31 s on one shared H100.", "search for poses with the learned potential PET-MAD-S 1.6.0 and D3 (75 atoms): 900 s on 16 vCPUs (Intel Xeon).", "r²SCAN+rVV10 first steps from several poses in the DFT code, 3 runs (75 atoms): 584 to 1,478 s each on 8 vCPUs (AMD EPYC, Intel Xeon).", "r²SCAN+rVV10 relaxation, 4 runs (75 atoms): 100 to 857 s each on 8 vCPUs (AMD EPYC, Intel Xeon).", "r²SCAN+rVV10 single point, 2 runs (75 atoms): 238 to 586 s each on 16 vCPUs (AMD EPYC).", "rev-vdW-DF2 relaxation (75 atoms): 637 s on 8 vCPUs (AMD EPYC).", "rev-vdW-DF2 single point (75 atoms): 84 s on 16 vCPUs (AMD EPYC).", "vdW-DF2 relaxation (75 atoms): 819 s on 8 vCPUs (Intel Xeon).", "vdW-DF2 single point (75 atoms): 325 s on 16 vCPUs (Intel Xeon)."]}